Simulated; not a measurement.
{"formula": "ZrMoN2", "space_group": "Pnma", "property": "surface energy and work function", "of": {"face": "(1 0 1)", "termination": "Zr, with N at 0.73 Å beneath it as cut"}, "method": {"name": "r²SCAN on a slab", "program": "dft", "known_error": "In our r²SCAN tests, work functions were 0.2 eV too low on average and up to 0.7 (37 faces of 16 crystals), and five elements' mean surface energies within 21% of measurement; compounds' are untested."}, "notes": ["The surface stress is rough: in our test on one face of a metal, it went from 0.8 to 1.9 N/m with the mesh and the thickness.", "The cut isn't flat, but goes round some atoms.", "The cut breaks 33.2 Zr–Mo (3.07 to 3.30 Å), 22.2 Zr–N (2.27 to 2.34 Å), 16.6 Zr–Zr (3.44 to 3.66 Å) and 5.5 Mo–N (2.18 Å) bonds per nm², for the two new faces together.", "The slab is bare and stoichiometric. A learned potential (PET-OMat) chose its cut and starting positions, from which r²SCAN relaxed it. A reconstruction may have been missed, and no other thickness was tried."], "values": {"surface_energy_J_per_m2": 2.13, "work_function_eV": 3.51, "tensile_surface_stress_averaged_over_directions_N_per_m": 2.0, "outer_atoms_move_out_from_slab_middle_A": {"Zr": -0.3}}, "structure": {"cell": {"a": 5.521, "b": 3.051, "c": 10.464}, "sites": [["Zr", "4c", 0.088, 0.25, 0.1522], ["Mo", "4c", 0.4293, 0.25, 0.9072], ["N", "4c", 0.1602, 0.25, 0.7548], ["N", "4c", 0.277, 0.25, 0.5]], "relaxed_in": "r²SCAN", "starting_structure": "a calculated one from the Alexandria database", "slab": {"atoms": 48, "thickness_A": 14.6, "surface_cell": {"a": 3.05, "b": 11.83, "gamma": 90.0}}}, "ground_state": {"method": "r²SCAN", "program": "dft", "energy_above_hull_meV_per_atom": 0, "magnetic_order": "none"}, "run_times": {"this_property": ["The learned potential PET-OMat, first guess at the structure, which DFT may not use (16 atoms): 9 s on 4 vCPUs (Intel Xeon).", "The learned potential PET-OMat, screening and relaxations of candidate slabs, 4 runs (at most 112 atoms): from 54 s (1 face) to 3.9 min (14 faces) on 16 vCPUs, summing to 8.1 min.", "r²SCAN relaxation in a fixed cell, 3 runs (cell with vacuum): from 23 s (16 atoms, 84 k-points, 6 steps) to 84 s (48 atoms, 48 k-points, 8 steps) on 16 vCPUs (AMD EPYC), summing to 2.7 min.", "r²SCAN single point, 5 runs: from 21 s (16 atoms, 180 k-points, cell with vacuum) to 67 s (48 atoms, 90 k-points, cell with vacuum) on 16 vCPUs (AMD EPYC), summing to 2.9 min.", "r²SCAN single point (16 atoms, 1,260 k-points): 2.2 min on 4 vCPUs (Intel Xeon Platinum 8259CL).", "Together these used 3.8 vCPU-hours.", "These runs were for 3 cuts of its faces together."]}}